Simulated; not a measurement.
{"reaction": "AlEt3(NH3) → AlEt3 + NH3", "what": "Loss of NH3 from amminetriethylaluminium as a neutral molecule, in the gas", "ligands": {"Et": "ethyl", "NH3": "ammine"}, "about": "Each species is calculated as one uncharged molecule in vacuum, in its lowest form found, whatever its form in a real solid, liquid or vapour. Molecules are chosen to fill series, and some have never been made.", "series": ["Loss of L from AlEt3L as a neutral molecule, in the gas", "Loss of NH3 from Al(NH3)Z3 as a neutral molecule, in the gas"], "method": {"program": "Our DFT code, in Gaussian basis sets, with all electrons and scalar relativity (X2C).", "structures": "Shapes, conformers and spins were searched with the learned potential OrbMol-v2. The lowest few of each spin were then relaxed in PBE0-D3(BJ), which also gave the harmonic vibrations. That used x2c-TZVPPall on C and H, and the energies' basis on other atoms.", "energies": "Single points on those structures, each with a search for lower electronic states, in x2c-TZVPPall (quadruple zeta from K on) with added diffuse functions, and with no counterpoise correction. Open shells are unrestricted, and so is a singlet where that lowers it. Each species has the spin that is lowest in ωB97M-V, which is the main method. ωB97M(2) is a double hybrid.", "CCSD(T)": "On restricted Hartree–Fock orbitals, in x2c-TZVPPall, plus MP2's change on going to x2c-QZVPPall with added diffuse functions. Hf to Hg instead have cc-pwCVTZ-PP and cc-pwCVQZ-PP, with core potentials. The valence is correlated, with any shells just under it, and the rest is frozen. It isn't extrapolated to a complete basis.", "ωB97M-V in PySCF": "A repeat in a second code, PySCF, on the same structures, in def2-TZVPPD, which has core potentials beyond Kr and otherwise no relativity.", "thermal_terms": "An ideal gas at 1 bar, of rigid rotors with PBE0-D3(BJ)'s unscaled harmonic vibrations. The entropy of modes under about 100 cm⁻¹ is damped by Grimme's formula. Only one conformer counts, so entropies and free energies of floppy molecules are rough. All the methods share these terms, and the spin–orbit shift.", "charges_and_bond_orders": "Intrinsic charges and spin populations come from our DFT code's own form of intrinsic atomic orbitals, and bond orders are Wiberg–Mayer indices in similar orbitals.", "spin_orbit_coupling": "Only degenerate radicals' first-order lowering is counted, from their PBE0 orbitals, or for a free atom from our DFT code's built-in PBE atom."}, "check_against_measurements": "On 25 measured binding enthalpies of neutral ligands (mostly CO on transition metals, and amines and ethers on group 13), ωB97M-V is off by a mean of 13 kJ/mol (12%), and misses the marks that were set beforehand. Its changes between like molecules are 52% off, and 23 of the 27 clear ones have the right sign. The other methods' mean errors are PBE0-D3(BJ) 14% (a miss), r²SCAN-D4 17% (a miss), ωB97M(2) 27% (a miss), CCSD(T) 9.9% on 18. CCSD(T)'s leaves out 2 cases with a free Cu atom or opposed spins, withheld by a rule made after this check showed that such values can be far off.", "check_of_the_search": "Of 139 random reactions that were searched again, with 2.5 times the effort and other random starts, 0 of 263 species and 2 of 32 saddles came out over 4 kJ/mol lower. The largest fall in a barrier was 41 kJ/mol (13%). The reaction enthalpies moved by a mean of 0.1 kJ/mol (0.04%). That leaves out 1 whose repeat hadn't ended.", "products_less_reactants": {"enthalpy_at_298_K_kJ_per_mol": {"ωB97M-V": 98.4, "PBE0-D3(BJ)": 100.8, "r²SCAN-D4": 101.5, "ωB97M(2)": 98.0, "CCSD(T)": 100.1, "ωB97M-V in PySCF": 99.0}, "agreement": "The 6 values agree on its sign. They span 4 kJ/mol, or 4% of ωB97M-V's.", "its_parts_kJ_per_mol": {"ωB97M-V electronic energy": 106.9, "spin–orbit shift": 0.0, "PBE0-D3(BJ) zero-point energy": -11.8, "heating to 298 K": 3.3}, "PBE0-D3(BJ)_entropy_at_298_K_J_per_mol_K": 142, "ωB97M-V_Gibbs_energy_at_1_bar_kJ_per_mol": {"298 K": 56, "500 K": 27, "700 K": -1}, "D3(BJ)_dispersion's_part_of_PBE0's_value_kJ_per_mol": 12.4}, "the_broken_bond_in_PBE0-D3(BJ)": {"ligand": "NH3", "distances_Å": {"Al–N": 2.071}, "bond_order": 0.4, "relaxed_force_constant_N_per_m": 99, "ligand's_intrinsic_charge_e": 0.24, "ligand's_Bader_charge_e": 0.02, "electronic_energy_to_part_the_unrelaxed_fragments_kJ_per_mol": 132, "their_relaxation_afterwards_kJ_per_mol": {"the rest": -23, "the ligand": 0}}, "ceilings_on_the_rate": {"method": "A rough ceiling, as no path was searched: the equilibrium constant, times the rate at which the two products would rejoin if every collision of hard spheres 5 Å across did so, and at most kT/h. A barrier to rejoining, a change of spin or the need to line up makes the real rate lower, perhaps by powers of ten. It's the forward rate alone, in the high-pressure limit, so a small molecule at a reactor's pressure can be far slower, and a surface far faster. The rates aren't checked against measurements, and an error of 10 kJ/mol changes one 8-fold at 300 °C. The methods share their entropies, whose error can be tenfold too, and isn't in the spread.", "200 °C": {"log10_of_the_rate_per_s": {"ωB97M-V": 6.6, "PBE0-D3(BJ)": 6.3, "r²SCAN-D4": 6.2, "ωB97M(2)": 6.6, "CCSD(T)": 6.4}, "spread_across_methods_in_powers_of_ten": 0.4, "in_ωB97M-V": {"set_by": "the products' parting", "ΔH_kJ_per_mol": 97, "log10_of_the_prefactor_of_exp(−ΔH/RT)_per_s": 17.3}}, "300 °C": {"log10_of_the_rate_per_s": {"ωB97M-V": 8.4, "PBE0-D3(BJ)": 8.2, "r²SCAN-D4": 8.1, "ωB97M(2)": 8.5, "CCSD(T)": 8.3}, "spread_across_methods_in_powers_of_ten": 0.3, "in_ωB97M-V": {"set_by": "the products' parting", "ΔH_kJ_per_mol": 96, "log10_of_the_prefactor_of_exp(−ΔH/RT)_per_s": 17.2}}, "400 °C": {"log10_of_the_rate_per_s": {"ωB97M-V": 9.7, "PBE0-D3(BJ)": 9.5, "r²SCAN-D4": 9.5, "ωB97M(2)": 9.7, "CCSD(T)": 9.6}, "spread_across_methods_in_powers_of_ten": 0.3, "in_ωB97M-V": {"set_by": "the products' parting", "ΔH_kJ_per_mol": 95, "log10_of_the_prefactor_of_exp(−ΔH/RT)_per_s": 17.1}}}, "species": [{"species": "AlEt3(NH3)", "name": "amminetriethylaluminium", "formula": "C6H18AlN", "spin": "singlet", "starts_relaxed": {"by the learned potential": 48, "by DFT, until clearly higher": 3}, "in_PBE0-D3(BJ)": {"bonds_to_the_centre": [{"ligand": "Et", "count": 3, "distances_Å": {"Al–C": 1.989}, "bond_order": 0.77, "relaxed_force_constant_N_per_m": 202, "ligand's_intrinsic_charge_e": -0.42}, {"ligand": "NH3", "count": 1, "distances_Å": {"Al–N": 2.071}, "bond_order": 0.4, "relaxed_force_constant_N_per_m": 99, "ligand's_intrinsic_charge_e": 0.24}], "angles_degrees": {"C–Al–C": [117], "C–Al–N": [100]}, "centre's_charge_e": {"intrinsic": 1.04, "Bader": 2.34}, "dipole_moment_D": 4.06, "highest_filled_level_eV": -6.3, "orbital_gap_eV": 5.48, "zero_point_energy_kJ_per_mol": 609.0, "entropy_at_298_K_J_per_mol_K": 488, "strongest_harmonic_infrared_bands_[cm⁻¹,km/mol]": [[684, 280], [1220, 234], [3006, 261], [3060, 238], [3085, 137]], "atoms_Å": "Al 0.000 0.000 0.000; C -1.000 2.808 0.051; C -0.909 1.531 0.886; H -0.012 3.235 -0.159; H -1.572 3.605 0.539; H -1.473 2.624 -0.918; H -1.923 1.207 1.152; H -0.431 1.754 1.849; C 0.343 -1.314 -2.650; C -0.659 -0.535 -1.798; H 1.212 -0.703 -2.924; H 0.730 -2.191 -2.121; H -0.077 -1.674 -3.595; H -1.015 0.339 -2.358; H -1.554 -1.152 -1.649; C 1.569 -1.007 2.327; C 0.670 -1.458 1.175; H 1.081 -0.249 2.946; H 2.506 -0.563 1.968; H 1.862 -1.824 2.994; H -0.203 -1.978 1.589; H 1.189 -2.221 0.580; N 1.794 0.896 -0.520; H 2.318 0.312 -1.162; H 2.371 1.054 0.299; H 1.638 1.791 -0.969"}}, {"species": "AlEt3", "name": "triethylaluminium", "formula": "C6H15Al", "spin": "singlet", "starts_relaxed": {"by the learned potential": 32, "by DFT, until clearly higher": 3}, "in_PBE0-D3(BJ)": {"bonds_to_the_centre": [{"ligand": "Et", "count": 3, "distances_Å": {"Al–C": 1.967}, "bond_order": 0.82, "relaxed_force_constant_N_per_m": 216, "ligand's_intrinsic_charge_e": -0.37}], "angles_degrees": {"C–Al–C": [120]}, "centre's_charge_e": {"intrinsic": 1.12, "Bader": 2.27}, "dipole_moment_D": 0.02, "highest_filled_level_eV": -6.91, "orbital_gap_eV": 6.44, "zero_point_energy_kJ_per_mol": 506.6, "entropy_at_298_K_J_per_mol_K": 437, "strongest_harmonic_infrared_bands_[cm⁻¹,km/mol]": [[652, 193], [3007, 70], [3030, 155], [3090, 109], [3102, 104]], "atoms_Å": "Al 0.000 0.000 0.000; C 2.726 -1.173 0.277; C 1.542 -1.016 -0.677; H 3.141 -0.205 0.565; H 2.434 -1.675 1.203; H 3.542 -1.755 -0.160; H 1.177 -2.004 -0.990; H 1.870 -0.548 -1.614; C -1.163 1.589 2.236; C 0.007 0.689 1.842; H -1.109 1.916 3.279; H -2.123 1.083 2.108; H -1.203 2.491 1.620; H 0.057 -0.178 2.516; H 0.959 1.208 2.010; C -1.438 -0.164 -2.606; C -1.563 0.302 -1.155; H -1.220 -1.233 -2.669; H -2.350 0.013 -3.183; H -0.625 0.350 -3.125; H -2.421 -0.189 -0.676; H -1.816 1.369 -1.119"}}, {"species": "NH3", "name": "ammonia", "formula": "H3N", "smiles": "N", "spin": "singlet"}], "run_times": ["search over shapes, conformers and spins, with the learned potential OrbMol-v2, 3 runs (4 to 26 atoms): 11 to 327 s each on 4 vCPUs (AMD EPYC).", "PBE0-D3(BJ) relaxations and vibrations, in our DFT code, 2 runs (22 to 26 atoms): 84 to 233 s each on 8 vCPUs (AMD EPYC).", "single points in four functionals, with PBE0's charges and bond orders, in our DFT code, 2 runs (22 to 26 atoms): 69 to 111 s each on 8 vCPUs (AMD EPYC).", "PBE0-D3(BJ) relaxations and vibrations, in our DFT code (4 atoms): 7 s on 4 vCPUs (AMD EPYC).", "single points in four functionals, with PBE0's charges and bond orders, in our DFT code (4 atoms): 15 s on 4 vCPUs (AMD EPYC).", "CCSD(T) in a triple-zeta basis, and MP2 in a quadruple-zeta one, in our DFT code (26 atoms): 361 s on 32 vCPUs (AMD EPYC).", "CCSD(T) in a triple-zeta basis, and MP2 in a quadruple-zeta one, in our DFT code (22 atoms): 281 s on 16 vCPUs (AMD EPYC).", "CCSD(T) in a triple-zeta basis, and MP2 in a quadruple-zeta one, in our DFT code (4 atoms): 3 s on 4 vCPUs (AMD EPYC).", "PBE0-D3(BJ) single points of the two unrelaxed fragments, in our DFT code (22 atoms): 10 s on 8 vCPUs (AMD EPYC)."]}